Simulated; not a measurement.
{"formula": "Ti6TaIn3", "space_group": "P2_1/m", "property": "Bader charges", "method": {"name": "r²SCAN, with Bader's analysis of the density", "program": "our DFT code", "known_error": "In our tests on over 100 crystals, our DFT code's and VASP's mean charges of an element differed by 0.01 e in the median, and by about 0.3 e at most, in perchlorates, where our DFT code's match a calculation with all the electrons."}, "notes": ["Sites are numbered by element in the order of the structure's list, and are given only where an element's atoms differ by 0.05 e or more.", "A Bader charge is not an oxidation state: in a salt it's usually smaller, and in an alloy it also counts how the atoms share the space.", "Our own script averages the atoms' charges, and gives any maximum of the density on a bond between two like atoms of a non-metal or metalloid to those atoms.", "Electrons between the atoms, as in an electride, count as an atom's unless the density has a maximum there.", "The values leave out spin–orbit coupling.", "The remaining notes are on the crystal's structure and ground state.", "r²SCAN can give a metal moments that are too large, or that the real one lacks, and can choose the wrong order."], "values": {"mean_charges_e": {"Ti": 0.79, "Ta": -1.27, "In": -1.15}, "charges_of_unlike_sites_e": {"Ti1": 0.79, "Ti2": 0.59, "Ti3": 0.84, "Ti4": 0.87, "Ti5": 0.77, "Ti6": 0.87, "In1": -1.01, "In2": -1.02, "In3": -1.43}, "mean_basin_volumes_Å3": {"Ti": 13.8, "Ta": 25.0, "In": 25.8}}, "structure": {"cell": {"a": 8.131, "b": 4.718, "c": 10.053, "beta": 106.55}, "sites": [["Ti", "2e", 0.0526, 0.25, 0.3864], ["Ti", "2e", 0.1525, 0.25, 0.6964], ["Ti", "2e", 0.232, 0.25, 0.9851], ["Ti", "2e", 0.455, 0.25, 0.5878], ["Ti", "2e", 0.662, 0.25, 0.1974], ["Ti", "2e", 0.8693, 0.25, 0.8067], ["Ta", "2e", 0.9502, 0.25, 0.1009], ["In", "2e", 0.3442, 0.25, 0.284], ["In", "2e", 0.5514, 0.25, 0.8951], ["In", "2e", 0.7683, 0.25, 0.4943]], "relaxed_in": "r²SCAN", "starting_structure": "a calculated one from the Alexandria database"}, "ground_state": {"method": "r²SCAN", "program": "our DFT code", "energy_above_hull_meV_per_atom": 23, "magnetic_order": "ferrimagnetic"}, "run_times": {"this_property": ["Our DFT code, r²SCAN single point with Bader charges (20 atoms, 240 k-points, spin-polarised): 4.5 min on 16 vCPUs (Intel Xeon)."]}}